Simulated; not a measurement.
{"formula": "Ag2ReCl6", "space_group": "R-3", "property": "lattice thermal conductivity", "of": {"temperature_K": 600}, "method": {"name": "the phonons' Boltzmann equation with three-phonon, four-phonon and isotope scattering but none by spins, and wave-like tunnelling between branches, on forces from r²SCAN+rVV10", "program": "The DFT code, phono3py 4.13 and FourPhonon 1.3, with our own scripts for the force constants", "known_error": "In our tests near 300 K, some in PBEsol, crystals that were too anharmonic for this method or had imaginary modes came out at 0.3 to 4 times the measured value."}, "notes": ["Wavevectors q are in the reciprocal axes of the conventional cell.", "The values leave out spin–orbit coupling.", "The remaining notes are on the crystal's structure and ground state.", "Without a U, the gap in r²SCAN+rVV10 of a compound with moments on an open d shell can be several times too narrow.", "With spin–orbit coupling a gap in r²SCAN+rVV10 is usually too narrow, so it needn't be nearer the real one than the gap without.", "The magnetic orders were compared without spin–orbit coupling, which is strong on Re, and can change which is lowest.", "r²SCAN+rVV10 can choose the wrong magnetic order, or give one to a crystal that really has none."], "caution": "Some of these results are doubtful; see the notes after them.", "values": {"conductivity_W_per_m_K": null}, "structure": {"cell": {"a": 6.497, "c": 16.615}, "sites": [["Ag", "6c", 0, 0, 0.2372], ["Re", "3a", 0, 0, 0], ["Cl", "18f", 0.0142, 0.399, 0.7485]], "relaxed_in": "r²SCAN+rVV10", "starting_structure": "a measured one from the Crystallography Open Database"}, "ground_state": {"method": "r²SCAN+rVV10", "program": "dft", "energy_above_hull_meV_per_atom": 0, "magnetic_order": "antiferromagnetic"}, "notes_on_the_results": {"notes": ["The conductivity isn't settled, since at 600 K the calculated widths of its phonons are on average 55.8% of their frequencies, counting none as over 100%, and we trust this perturbation theory only up to 8%. Without four-phonon scattering, whose calculated rates are unsure once they are so high, the mean width would be 22.7%. The fitted force constants give no imaginary phonon.", "Much of the heat would pass by tunnelling between modes, which this method overestimates in a crystal of weakly bound layers, chains or molecules. The solution itself came to 0.30 W/(m K), as a mean over directions. That and the figures below may be far off, and count as no values. In our tests, crystals that were too anharmonic mostly came out at 0.4 to 0.9 times their measured conductivities, but CuI at 4 times. The force constants were fitted to the forces in 78 randomly displaced supercells, with Born charges found by perturbation theory with PBEsol+U, on the crystal as relaxed in that, with a U of 2.5 eV on Re.", "By direction, the solution came to 0.32 W/(m K) in the plane of a and b, and 0.25 along c. The lowest isn't settled, since much of it is tunnelling between modes, which this method overestimates across weakly bound layers or chains.", "The forces are those of the antiferromagnetic state that was calculated, at 0 K. Its spins then have less symmetry than the crystal, so the fit averages the force constants over their domains, and misses the harmonic forces by 0.7%. Heat that the spins carry is left out, and so is their scattering of phonons. That scattering would lower the lattice's part, above all where the spins are disordered. In our test at 300 K, MnF₂, MnO and MnTe, and NiO and Fe₂O₃ with a U, came out at 0.7 to 1.4 times their measured conductivities, but Cr₂O₃ at 3.4 times.", "The heat capacity is 1.81 MJ/(m³ K). In displacements as large as classical thermal motion's, the cubic forces are 29% of the harmonic ones. The strongest bonds set that figure, which says little of a loosely held atom. Over all the modes, most of which carry little heat, the phonons' widths are on average 55.8% of their frequencies, and would be 22.7% without four-phonon scattering. Four-phonon collisions make 60% of the scattering of those that carry the heat.", "Half of the heat is carried by phonons below 74 cm⁻¹, and nine tenths below 312, in a spectrum that reaches 349 and whose widest gap runs from 216 to 297. Half is carried by free paths of over 0.10 nm, in modes that hold 8.6% of the heat capacity. Half is carried by phonons that are faster than 0.75 km/s, and half by those that live longer than 0.16 ps. These medians follow whichever modes still carry the heat, so more scattering can raise them.", "By frequency, in steps of 50 cm⁻¹ from zero, the shares of the heat are 37, 30, 7, 2, 1, 0 and 22%. By branch, counted from the lowest at each wavevector, the first 6 carry 4, 8, 10, 6, 6 and 4%, and the other 21 together 61%.", "These are the 8 modes with the largest shares of the heat on this mesh of 1,089 wavevectors, each with its number of equivalent wavevectors, its frequency, speed and lifetime, and their joint share: branch 1 at q = (0, 0, 1/3), ×2, 9 cm⁻¹, 1.3 km/s, 0.88 ps, 1.8%; branch 2 at q = (0, 0, 1/3), ×2, 9 cm⁻¹, 1.3 km/s, 0.88 ps, 1.8%; branch 4 at q = (0, 1/11, 1/3), ×6, 24 cm⁻¹, 2.1 km/s, 0.27 ps, 1.4%; branch 4 at q = (1/11, 0, 1/3), ×6, 24 cm⁻¹, 2.0 km/s, 0.25 ps, 1.1%; branch 3 at q = (1/11, 0, 0), ×6, 15 cm⁻¹, 2.2 km/s, 0.19 ps, 0.9%; branch 2 at q = (0, 1/11, 1/3), ×6, 11 cm⁻¹, 1.4 km/s, 0.43 ps, 0.9%; branch 1 at q = (1/11, 0, 0), ×6, 6 cm⁻¹, 1.1 km/s, 0.61 ps, 0.8%; branch 5 at q = (1/11, 1/11, 0), ×6, 26 cm⁻¹, 2.2 km/s, 0.14 ps, 0.6%. The modes nearest Γ also stand for the longer waves that the mesh misses, so their shares, and those of the lowest frequencies, depend on the mesh. The four-phonon rates are sampled at random, so the lifetime and share of a mode that is scattered mostly that way can be far off.", "It would be 18% higher without four-phonon scattering, the same with one isotope of each element, and the same by relaxation times. Tunnelling between modes gives 95% of it, or 0.28 W/(m K), which is left out of the shares of the heat above. In grains of 100 nm, whose walls scatter every phonon, it is 0.30 W/(m K), or 100% as much. That includes 0.28 W/(m K) of tunnelling, which was calculated again with the walls' scattering added to the modes' widths. Of the heat in those grains, tunnelling aside, half is carried below 74 cm⁻¹ and nine tenths below 312, and the lowest three branches carry 22%. Tunnelling isn't calculated again for the mean values without four-phonon scattering and with one isotope of each element, but is held at 0.28 W/(m K).", "By the fitted force constants, the lowest optical mode at Γ is 17 cm⁻¹, moving the atoms mostly along c, with 100% of its kinetic energy on Ag; and the lowest mode of the waves that double the cell, at q = (0, 1/2, 1), is 16 cm⁻¹, moving the atoms mostly along c, with 93% of its kinetic energy on Ag. Under 40 cm⁻¹ the fit can be off by tens of cm⁻¹, and can hide a weak instability. A mode can be low because its atoms are heavy, so these shares needn't show which atom is held most loosely.", "At 600 K its phonons are strongly damped. Heat then also shifts their frequencies, which is left out, and can change the value by a third or more.", "A separate calculation of its harmonic spectrum, by frozen waves, found no imaginary mode at its own wavevectors.", "The remaining notes are on the crystal's structure and ground state.", "The crystal's relaxation moved far from the starting structure.", "In its magnetic order, a distortion strains the crystal by up to 0.4% and shifts atoms by up to 0.02 Å, which is averaged out in the structure that is given."]}, "run_times": {"this_property": ["Drawing of randomly displaced supercells: 1 s on 4 vCPUs (AMD EPYC).", "r²SCAN+rVV10 single point, 82 runs (spin-polarised): from 15 s (54 atoms, 6 k-points) to 83 s (90 atoms, 12 k-points) on 16 vCPUs (AMD EPYC), summing to 50 min.", "PBEsol+U single point (18 atoms, 24 k-points, spin-polarised): 19 s on 4 vCPUs (AMD EPYC).", "PBEsol+U relaxation, 2 runs (18 atoms, spin-polarised): 18 s (96 k-points, 2 steps) and 23 s (24 k-points, 11 steps) on 16 vCPUs (AMD EPYC).", "PBEsol+U single point with band energies, 2 runs (18 atoms, 96 k-points, spin-polarised): 28 s (bands at 62 k-points) and 35 s (bands at 114 k-points) on 16 vCPUs (AMD EPYC).", "PBEsol+U DFPT permittivity and Born charges with their ground state (18 atoms, 36 k-points, further k-points of its own for the field's response, spin-polarised): 63 s on 16 vCPUs (AMD EPYC).", "phono3py and FourPhonon, phonon Boltzmann transport with three-phonon scattering and randomly sampled four-phonon processes, after a fit of force constants to given forces (9 atoms, 1,089 three-phonon q-points): 2.8 min on 16 vCPUs (Intel Xeon).", "Together these used 15 vCPU-hours."]}}